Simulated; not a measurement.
{"formula": "MgMn2Pt3", "space_group": "P4/mmm", "property": "plasma frequency and Fermi velocity", "method": {"name": "r²SCAN", "program": "The DFT code and BoltzTraP2 26.3.1", "known_error": "In our tests on 28 metals, its plasma frequencies missed the measured ones by 13% in the median and were mostly too high, most of all in the magnets Fe and FeSn, at 1.7 and 2.6 times the measured."}, "notes": ["BoltzTraP2 interpolated the bands from 126 irreducible k-points. The sums over the Fermi surface are at 300 K, without spin–orbit coupling. The plasma frequency is Drude's, unscreened. All electrons are taken to have one mean free path λ, which isn't calculated. Correlations that make electrons heavier are left out.", "These are the figures of the magnetic order that is given, and can change much with that order.", "The remaining notes are on the crystal's structure and ground state.", "r²SCAN can give a metal moments that are too large, or that the real one lacks, and can choose the wrong order.", "r²SCAN's large moments on Mn made several metals' volumes over 5% too large in our tests."], "structure": {"cell": {"a": 2.88, "c": 10.839}, "sites": [["Mg", "1a", 0, 0, 0], ["Mn", "2g", 0, 0, 0.3334], ["Pt", "1d", 0.5, 0.5, 0.5], ["Pt", "2h", 0.5, 0.5, 0.1703]], "relaxed_in": "r²SCAN", "starting_structure": "a calculated one from the Alexandria database"}, "values": {"plasma_frequency_eV": 3.55, "rms_fermi_velocity_1e5_m_per_s": 5.72, "resistivity_times_mean_free_path_1e-16_ohm_m2": 24.1, "lowest_plasma_frequency_eV": 3.26, "highest_plasma_frequency_eV": 4.06, "resistivity_times_mean_free_path_along_best_axis_1e-16_ohm_m2": 17.9, "resistivity_times_mean_free_path_along_worst_axis_1e-16_ohm_m2": 29.1}, "ground_state": {"method": "r²SCAN", "program": "dft", "energy_above_hull_meV_per_atom": 18, "magnetic_order": "antiferromagnetic"}, "notes_on_the_results": {"notes": ["The plasma frequency is 3.26 eV in the ab plane and 4.06 along c, with a root mean square of 3.55. On their own k-mesh, these sums have 0.22 states per eV and atom at the Fermi level.", "The resistivity times λ is 29.1 × 10⁻¹⁶ Ω m² in the ab plane and 17.9 along c, with a harmonic mean of 24.1."]}, "run_times": {"this_property": ["r²SCAN single point with band energies, 3 runs (12 atoms, 486 k-points, spin-polarised): from 25 s (bands at 50 k-points) to 31 s (bands at 126 k-points) on 16 vCPUs, summing to 81 s.", "BoltzTraP2, band interpolation and Boltzmann transport, 2 runs (12 atoms, 14 bands): 9 s (50 irreducible k-points) and 10 s (126 irreducible k-points) on 4 vCPUs (AMD EPYC).", "Together these used 23 vCPU-minutes."]}}